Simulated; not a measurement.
{"material": "amorphous Si₄₃H₃₅C₂₂ at 2.335 g/cm³", "family": "covalent amorphous films", "design": {"base": "Si", "second": "H", "second_percent": 35, "third": "C", "third_percent": 22, "fourth": null, "fourth_percent": 0, "packing": 105}, "nominal_atomic_percent": {"C": 22.0, "H": 35.0, "Si": 43.0}, "method": "One cell of this glass, which learned potentials quenched from the melt and DFT then relaxed. One cell's values scatter about the glass's. Springs hindered gas molecules from forming while it was hot, and where there is Si they also hinder any O from bonding to C or H. The density is an input. So fast a quench leaves far more dangling bonds than a real film has, and the composition may really crystallise or unmix. VASP then calculated the cells in r²SCAN+rVV10 at one k-point, without spin. A cell counts as relaxed if no force is over 0.15 eV/Å. A learned potential proposes how the ions follow a strain or a field, and directions in which it slides are pinned. That can leave one cell's modulus a fifth too high. The moduli are Voigt's averages, an upper bound. Neighbours are counted within 0.4 Å of the sum of their covalent radii but not across four-membered rings, and their means are over the atoms other than hydrogen. The mean bond length averages each kind of bond's median, and leaves out bonds to hydrogen. The formation energy is from the elements' crystals and molecules, whose runs had their own cutoff and k-meshes, with no correction. The electrons' responses are plain r²SCAN's. The spectrum is of independent electrons on a finer mesh, with the empty bands raised by HSE06's shift. The index is at 633 nm, from ε∞ in a finite field, with that spectrum's dispersion. A defect's absorption can pull a cell's index below √ε∞.", "check_against_measurements": {"summary": "Against measurements on deposited films, at their measured densities, this method's mean error, and its root-mean-square error in a change, were: Young's modulus 15% high and 31% (9 cases, and 4 with no value); index 31% high and 76% (10 cases, and 7 with no value); dielectric constant κ 4% low and 23% (13 cases, and 1 with no value). Over amorphous materials of all sorts, they were 1% high and 2% for 50 bond lengths, and 1% high and 13% for 53 coordination numbers. The index did no better than predicting no change. No formation energy or thermal conductivity was compared.", "properties": {"Young's modulus": {"bar": "missed, with an error in a change of 31%, against a bar of 22% and 143% for predicting no change", "least_change_taken_as_resolved": "37%"}, "dielectric constant κ": {"bar": "missed, with an error in a change of 23%, against a bar of 15% and 40% for predicting no change", "least_change_taken_as_resolved": "27%"}, "mean bond length": {"bar": "missed, with an error in a change of 2.7% among films, against a bar of 2% and 22% for predicting no change", "least_change_taken_as_resolved": "4%"}, "mean coordination number": {"bar": "missed, with an error in a change of 13% (15% among films), against a bar of 10% and 69% for predicting no change", "least_change_taken_as_resolved": "17%"}}, "failed": {"refractive index": "an error in a change of 76%, against a bar of 3.5% and 18% for predicting no change"}}, "caution": "Some of these results are doubtful; see the notes after them.", "atoms_in_the_cell": {"C": 29, "H": 46, "Si": 56}, "density_g_per_cm3": 2.335, "youngs_modulus_gpa": 133.526, "mean_coordination": 4.094, "mean_bond_length_angstrom": 2.098, "formation_energy_ev_per_atom": 0.105, "pressure_gpa": 5.436, "bulk_modulus_gpa": 88.211, "shear_modulus_gpa": 53.508, "hse06_gap_between_levels_at_gamma_ev": 0.926, "failures": ["It gave no response to a field. Its ε∞ was very uneven or far too large, as a level in the gap can make it, and is left out."], "structure_from_the_learned_potential": {"cubic_cell_side_angstrom": 11.185, "positions_angstrom": {"C": [[6.735, 1.577, 10.335], [2.692, 4.511, 7.155], [7.914, 7.374, 8.448], [1.387, 10.801, 6.156], [0.538, 3.421, 9.108], [4.766, 5.581, 5.217], [0.089, 7.816, 6.047], [7.667, 5.119, 6.31], [7.083, 9.773, 9.029], [1.751, 5.595, 4.399], [3.259, 2.99, 4.557], [3.456, 0.379, 9.974], [5.429, 3.363, 7.251], [7.805, 10.069, 7.736], [4.905, 0.776, 5.707], [9.021, 2.575, 7.721], [10.824, 4.668, 6.504], [7.095, 8.237, 9.441], [7.724, 2.339, 4.214], [6.017, 8.448, 6.152], [9.665, 1.349, 7.082], [2.05, 8.582, 3.836], [3.387, 9.292, 3.901], [1.248, 9.368, 8.517], [5.282, 6.157, 8.041], [8.997, 3.099, 4.653], [4.257, 8.88, 9.039], [2.963, 7.522, 6.618], [6.399, 3.164, 4.249]], "H": [[1.564, 10.383, 8.735], [7.991, 2.325, 7.982], [3.963, 0.568, 9.021], [7.684, 1.156, 10.004], [6.27, 3.022, 7.854], [7.596, 10.351, 9.801], [5.76, 10.295, 3.922], [5.581, 9.273, 6.73], [6.085, 10.193, 9.024], [3.647, 9.561, 4.921], [10.56, 1.59, 6.51], [3.745, 1.165, 10.664], [8.802, 10.408, 7.967], [1.4, 0.395, 6.921], [4.179, 8.64, 3.532], [10.199, 10.006, 7.101], [2.42, 10.491, 6.018], [1.16, 2.345, 6.695], [2.606, 2.31, 5.11], [7.316, 10.858, 7.166], [2.387, 0.489, 9.811], [4.745, 10.952, 5.355], [10.606, 7.158, 3.417], [1.21, 2.622, 9.45], [7.436, 4.712, 8.963], [5.962, 1.258, 9.64], [2.512, 0.563, 3.855], [4.922, 3.416, 1.948], [4.841, 2.483, 7.036], [2.116, 7.938, 2.946], [0.32, 0.317, 9.438], [10.077, 8.613, 9.131], [7.607, 1.446, 4.844], [4.772, 9.501, 8.304], [0.664, 9.028, 9.363], [1.043, 0.079, 5.238], [9.348, 10.888, 5.167], [5.428, 9.381, 2.063], [4.831, 2.85, 10.866], [5.845, 0.782, 6.257], [9.982, 0.616, 7.816], [6.815, 2.659, 10.293], [8.983, 0.859, 6.401], [4.095, 0.988, 6.405], [2.787, 3.078, 3.576], [3.376, 2.114, 1.646]], "Si": [[4.553, 1.327, 2.151], [7.113, 5.092, 0.852], [6.41, 0.956, 0.9], [8.198, 6.175, 4.824], [9.206, 10.912, 2.315], [9.915, 2.827, 9.348], [1.69, 5.498, 2.442], [10.5, 0.797, 10.413], [2.722, 8.345, 8.271], [10.686, 2.586, 3.996], [1.971, 3.709, 0.835], [10.246, 6.047, 10.866], [11.061, 6.39, 7.261], [3.131, 4.673, 5.317], [1.7, 7.384, 5.201], [9.092, 3.884, 6.379], [6.897, 7.361, 3.336], [2.444, 8.292, 0.362], [1.023, 3.66, 7.345], [0.061, 0.582, 2.992], [3.204, 10.843, 2.881], [0.604, 1.736, 0.964], [5.906, 9.868, 0.754], [0.909, 4.854, 10.311], [8.295, 6.947, 1.582], [3.935, 3.981, 10.53], [7.828, 8.422, 6.877], [9.689, 7.193, 8.949], [9.574, 7.929, 5.303], [7.119, 5.773, 7.968], [10.709, 6.591, 1.975], [2.567, 6.492, 9.991], [2.134, 6.161, 7.693], [8.044, 1.692, 2.393], [8.818, 9.819, 4.291], [9.584, 9.985, 0.219], [0.214, 8.705, 1.029], [4.289, 4.488, 8.207], [6.087, 4.29, 5.723], [8.967, 4.173, 10.985], [9.773, 3.114, 1.723], [6.014, 4.153, 2.655], [4.785, 7.004, 6.425], [4.867, 2.048, 4.311], [0.521, 9.534, 3.215], [3.944, 9.852, 10.595], [4.965, 5.938, 0.038], [5.348, 7.415, 9.433], [1.574, 10.715, 1.273], [3.564, 6.704, 1.735], [0.344, 9.466, 6.909], [7.693, 8.55, 0.024], [5.036, 6.079, 3.436], [0.185, 4.68, 4.722], [9.358, 4.675, 3.498], [6.579, 9.231, 4.525]]}}, "structure_relaxed_by_dft": {"cubic_cell_side_angstrom": 11.185, "positions_angstrom": {"C": [[6.749, 1.583, 10.329], [2.662, 4.531, 7.192], [7.902, 7.378, 8.444], [1.491, 10.768, 6.092], [0.507, 3.385, 9.126], [4.74, 5.587, 5.226], [0.052, 7.817, 6.017], [7.657, 5.12, 6.323], [7.064, 9.78, 9.037], [1.736, 5.576, 4.387], [3.251, 2.972, 4.596], [3.471, 0.402, 10.005], [5.398, 3.364, 7.251], [7.875, 10.065, 7.794], [4.917, 0.746, 5.732], [8.993, 2.553, 7.73], [10.807, 4.647, 6.508], [7.081, 8.248, 9.449], [7.704, 2.329, 4.219], [5.995, 8.475, 6.18], [9.693, 1.352, 7.082], [2.045, 8.565, 3.807], [3.404, 9.246, 3.885], [1.242, 9.444, 8.473], [5.263, 6.161, 8.043], [8.985, 3.078, 4.672], [4.235, 8.871, 9.039], [2.925, 7.522, 6.608], [6.382, 3.175, 4.264]], "H": [[1.634, 10.452, 8.6], [7.959, 2.278, 7.965], [4.022, 0.609, 9.076], [7.715, 1.179, 10.01], [6.234, 3.0, 7.853], [7.481, 10.391, 9.844], [5.664, 10.288, 3.899], [5.566, 9.291, 6.78], [6.058, 10.172, 8.92], [3.65, 9.507, 4.915], [10.598, 1.632, 6.539], [3.718, 1.182, 10.725], [8.9, 10.282, 8.082], [1.361, 0.447, 6.756], [4.19, 8.568, 3.54], [10.224, 10.091, 6.952], [2.538, 10.466, 6.171], [1.175, 2.342, 6.691], [2.605, 2.291, 5.163], [7.489, 10.926, 7.242], [2.404, 0.488, 9.793], [4.694, 10.943, 5.346], [10.833, 7.214, 3.45], [1.171, 2.577, 9.479], [7.39, 4.705, 8.975], [5.984, 1.248, 9.625], [2.575, 0.553, 3.764], [4.936, 3.396, 1.928], [4.792, 2.503, 7.003], [2.085, 7.907, 2.925], [0.302, 0.325, 9.403], [10.15, 8.594, 9.031], [7.585, 1.431, 4.847], [4.741, 9.483, 8.288], [0.673, 9.187, 9.361], [1.304, 11.115, 5.082], [9.261, 10.941, 5.115], [5.468, 9.354, 2.077], [4.836, 2.838, 10.898], [5.886, 0.697, 6.238], [10.002, 0.612, 7.816], [6.804, 2.672, 10.294], [9.042, 0.863, 6.363], [4.144, 0.966, 6.473], [2.775, 3.054, 3.61], [3.392, 2.081, 1.656]], "Si": [[4.576, 1.306, 2.174], [7.162, 5.124, 0.924], [6.419, 0.974, 0.897], [8.173, 6.191, 4.832], [9.16, 10.919, 2.293], [9.871, 2.802, 9.371], [1.665, 5.456, 2.414], [10.511, 0.793, 10.418], [2.688, 8.364, 8.263], [10.667, 2.59, 3.944], [1.996, 3.694, 0.804], [10.25, 6.065, 10.86], [11.012, 6.382, 7.23], [3.11, 4.669, 5.339], [1.668, 7.371, 5.162], [9.071, 3.864, 6.388], [6.824, 7.36, 3.36], [2.416, 8.315, 0.347], [1.006, 3.645, 7.37], [0.028, 0.553, 2.959], [3.276, 10.781, 2.847], [0.674, 1.666, 0.96], [5.923, 9.866, 0.767], [0.869, 4.845, 10.298], [8.317, 6.987, 1.668], [3.995, 4.014, 10.552], [7.814, 8.44, 6.882], [9.682, 7.191, 8.931], [9.531, 7.962, 5.26], [7.101, 5.779, 7.974], [10.702, 6.632, 1.994], [2.526, 6.492, 10.004], [2.07, 6.19, 7.695], [8.039, 1.729, 2.382], [8.719, 9.849, 4.269], [9.557, 10.015, 0.2], [0.151, 8.732, 1.044], [4.281, 4.502, 8.225], [6.072, 4.296, 5.736], [8.959, 4.196, 10.981], [9.737, 3.192, 1.762], [6.002, 4.14, 2.661], [4.757, 7.014, 6.436], [4.862, 2.042, 4.349], [0.481, 9.497, 3.256], [3.956, 9.857, 10.596], [5.059, 5.956, 0.067], [5.334, 7.412, 9.438], [1.576, 10.66, 1.309], [3.534, 6.678, 1.682], [0.358, 9.49, 6.845], [7.719, 8.543, 0.027], [4.969, 6.062, 3.42], [0.167, 4.655, 4.716], [9.33, 4.688, 3.533], [6.509, 9.259, 4.534]]}}, "notes_on_the_results": {"known_limit": "A later test found that the cells of amorphous Si₄₃H₃₅C₂₂ at 2.335 g/cm³ (a packing of 105) have partly unmixed. On average, Si is 69% of the atoms in a cell's richer half and 27% in the other, where a random mix would give about 50% and 36%. The means over the cells may therefore depend on their size, and needn't be a uniform film's. "}, "run_times": ["melt and quenches on learned NEPs in LAMMPS, and an anneal on PET-MAD-S 1.6, 6 runs (131 to 132 atoms): 5,481 to 6,218 s each on 4 vCPUs (AMD EPYC, Intel Xeon).", "r²SCAN+rVV10 relaxation in VASP, 6 runs (131 to 132 atoms): 498 to 824 s each on 16 vCPUs (AMD EPYC, Intel Xeon).", "r²SCAN response to a field in VASP, with no result: 68 s on 16 vCPUs (AMD EPYC).", "r²SCAN+rVV10 elastic constants in VASP, 6 runs (131 to 132 atoms): 933 to 1,345 s each on 16 vCPUs (AMD EPYC, Intel Xeon).", "HSE06 levels in VASP, 4 runs (131 to 132 atoms): 109 to 132 s each on 16 vCPUs (AMD EPYC, Intel Xeon).", "r²SCAN optical spectrum in VASP, 4 runs (131 to 132 atoms): 377 to 510 s each on 16 vCPUs (AMD EPYC, Intel Xeon).", "r²SCAN response to a field in VASP, 3 runs (131 to 132 atoms): 1,087 to 2,911 s each on 16 vCPUs (AMD EPYC).", "r²SCAN+rVV10 force constants in VASP, 3 runs (131 to 132 atoms): 454 to 772 s each on 16 vCPUs (AMD EPYC, Intel Xeon)."]}